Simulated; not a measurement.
{"material": "amorphous Dy₀.₇Y₀.₃O₁.₅ on 3C-SiC", "family": "amorphous insulators on silicon, germanium and other cubic channels", "design": {"channel": "3C-SiC", "host": "Dy", "guest": "Y", "share": 0.3, "nitrogen": 0}, "what": "one cell of amorphous Dy₀.₇Y₀.₃O₁.₅", "formula": "Dy28Y12O60", "method": "Quenched from the melt with the learned potential PET-MAD, which also gave the vibrations, and relaxed with its cell in r²SCAN (our DFT code). The gap with vibrations is from one snapshot, so its difference from the gap at rest is noisy. A gap is at Γ. It passes over one filled level for every 20 anions, and up to as many empty ones that are spread over fewer than ten atoms. The optical permittivity is from r²SCAN in VASP.", "check_against_measurements": {"summary": "This method failed its check, against internal photoemission from one group on 12 channels and photoemission from seven groups on silicon. Between channels, a change in the insulator's conduction edge over the channel's valence edge was 0.68 eV off (root mean square), where 0.5 was allowed and predicting no change gives 0.70. A change of insulator was 0.69 eV off for electrons, against 0.64, and 0.87 for holes, against 0.92. Without silica, both were about twice as far off as predicting no change. Against internal photoemission, the conduction edges of insulators other than silica lay 0.5 eV too low on silicon, on average, and 0.5 eV too high on germanium. Barriers for holes were 0.7 eV too high on average, and Al₂O₃'s and HfO₂'s on silicon 0.9 to 2.3 eV too high. Nine of the alloy channels weren't compared, SiGe among them. The channel's gap, which the barrier for electrons subtracts, is unchecked, as are the density, the permittivity and the bonds.", "properties": {}}, "known_limit": "Where our DFT code holds a lanthanide's 4f shell in the core, it uses pslibrary's PAW files with an added f projector. That projector was set by agreement with VASP, so a repeat in VASP isn't wholly independent.", "caveats": ["The learned potential treated Dy as Y. DFT has Dy with its 4f shell in the core, so the edges leave out any 4f levels.", "By our own rule, a cell is partly crystallised if its cations' strongest Bragg peak is over half a perfect crystal's. Glassy ones have 0.15 to 0.4 of it, and some lie between.", "The hybrid's gaps of these glasses can miss those of real films by about 2 eV either way. Silica's is 9.9 eV against a measured 8.9 (Afanas'ev and Stesmans, 2000)."], "quench_ps": 13.8, "partly_crystallised": false, "density_g_cm3": 7.288, "optical_permittivity_zz": 3.873, "gap_ev": {"r2scan": 3.835, "hse06": 4.823, "dielectric_dependent_pbe0": 5.63, "dielectric_dependent_pbe0_with_vibrations": 5.586}, "cations": {"Dy": {"anions_around": 6.214, "median_bond_angstrom": 2.282}, "Y": {"anions_around": 6.417, "median_bond_angstrom": 2.28}}, "largest_force_left_ev_angstrom": 0.013, "structure_from_learned_potential": {"lattice_angstrom": [[11.501, 0.0, 0.0], [0.0, 11.501, 0.0], [0.0, 0.0, 11.501]], "sites_fractional": [["O", 0.1029, 0.0765, 0.6257], ["Dy", 0.7024, 0.0382, 0.3849], ["Dy", 0.935, 0.9879, 0.6645], ["O", 0.022, 0.8741, 0.083], ["Dy", 0.1601, 0.4139, 0.5917], ["O", 0.7323, 0.0153, 0.9628], ["Y", 0.1822, 0.5391, 0.1354], ["Dy", 0.2299, 0.3197, 0.3392], ["O", 0.2321, 0.1224, 0.3177], ["Y", 0.4274, 0.8296, 0.4676], ["Dy", 0.1472, 0.9516, 0.2089], ["O", 0.2529, 0.009, 0.8297], ["O", 0.0422, 0.13, 0.9189], ["O", 0.6616, 0.2549, 0.8653], ["O", 0.7892, 0.6922, 0.4915], ["Dy", 0.6779, 0.6959, 0.3327], ["O", 0.7228, 0.0562, 0.1957], ["O", 0.492, 0.5106, 0.7064], ["Dy", 0.6769, 0.8919, 0.105], ["O", 0.5953, 0.3412, 0.5173], ["O", 0.5847, 0.5404, 0.3796], ["Dy", 0.6904, 0.3941, 0.3422], ["O", 0.2271, 0.543, 0.714], ["O", 0.2366, 0.7147, 0.1765], ["O", 0.7302, 0.6411, 0.7335], ["O", 0.8882, 0.0149, 0.4566], ["O", 0.0256, 0.0987, 0.1769], ["O", 0.5734, 0.7232, 0.1643], ["O", 0.9719, 0.9079, 0.8479], ["Dy", 0.9648, 0.1804, 0.3423], ["Y", 0.646, 0.4518, 0.8052], ["Y", 0.8814, 0.4161, 0.0929], ["O", 0.3802, 0.0139, 0.563], ["O", 0.0725, 0.3068, 0.4471], ["O", 0.5175, 0.5021, 0.9542], ["O", 0.2595, 0.3525, 0.1504], ["Y", 0.2044, 0.7042, 0.3662], ["O", 0.8555, 0.2278, 0.0324], ["Dy", 0.3724, 0.8924, 0.735], ["Y", 0.8649, 0.5603, 0.6177], ["O", 0.3418, 0.8979, 0.3051], ["O", 0.494, 0.0235, 0.8056], ["O", 0.7597, 0.8998, 0.726], ["Dy", 0.914, 0.0349, 0.0212], ["Dy", 0.8865, 0.2884, 0.8463], ["O", 0.7756, 0.739, 0.0154], ["Y", 0.4819, 0.1814, 0.5342], ["Dy", 0.6737, 0.0694, 0.7829], ["Dy", 0.098, 0.5069, 0.8643], ["O", 0.0193, 0.5786, 0.0543], ["Dy", 0.2046, 0.0004, 0.4903], ["Y", 0.3893, 0.3609, 0.0118], ["O", 0.372, 0.6505, 0.438], ["Dy", 0.4627, 0.4989, 0.5202], ["O", 0.6158, 0.856, 0.4351], ["O", 0.2689, 0.5176, 0.9632], ["Dy", 0.3997, 0.7979, 0.1092], ["Y", 0.3938, 0.0665, 0.956], ["O", 0.2792, 0.2336, 0.9266], ["O", 0.0506, 0.5605, 0.5376], ["O", 0.0748, 0.3427, 0.7416], ["O", 0.468, 0.1989, 0.0835], ["Dy", 0.9241, 0.7169, 0.146], ["Dy", 0.657, 0.5698, 0.0681], ["O", 0.803, 0.8278, 0.2579], ["O", 0.4188, 0.7783, 0.9237], ["Dy", 0.112, 0.2398, 0.0685], ["O", 0.7873, 0.2206, 0.3812], ["Dy", 0.1602, 0.1685, 0.7836], ["Dy", 0.1453, 0.8854, 0.9229], ["Y", 0.6697, 0.1979, 0.0652], ["Dy", 0.1237, 0.7091, 0.6562], ["Dy", 0.4104, 0.0683, 0.2357], ["Dy", 0.8487, 0.7561, 0.84], ["O", 0.9805, 0.6279, 0.7759], ["O", 0.6491, 0.1116, 0.5838], ["O", 0.4995, 0.9618, 0.1018], ["O", 0.9729, 0.8124, 0.6031], ["Dy", 0.3803, 0.6144, 0.8289], ["O", 0.0258, 0.3683, 0.9686], ["O", 0.2235, 0.7638, 0.8056], ["Dy", 0.925, 0.8237, 0.4198], ["O", 0.0108, 0.3452, 0.2236], ["O", 0.85, 0.1535, 0.7189], ["O", 0.2426, 0.8206, 0.5522], ["O", 0.2676, 0.9674, 0.0665], ["Dy", 0.7692, 0.2669, 0.5724], ["O", 0.8043, 0.5593, 0.2203], ["O", 0.4838, 0.7704, 0.6461], ["O", 0.6785, 0.3726, 0.1509], ["O", 0.8054, 0.3992, 0.7069], ["Y", 0.668, 0.7802, 0.6187], ["O", 0.0107, 0.6767, 0.3142], ["O", 0.1833, 0.5077, 0.3284], ["Y", 0.9861, 0.4921, 0.3637], ["O", 0.3324, 0.3434, 0.5043], ["O", 0.5257, 0.1288, 0.3638], ["O", 0.1008, 0.8853, 0.3745], ["O", 0.8352, 0.436, 0.4659], ["O", 0.7775, 0.481, 0.9469]]}, "structure_after_r2scan": {"lattice_angstrom": [[11.623, -0.044, 0.183], [-0.044, 11.189, 0.345], [0.183, 0.345, 11.535]], "sites_fractional": [["O", 0.1015, 0.0658, 0.6279], ["Dy", 0.7024, 0.0431, 0.3826], ["Dy", 0.9299, 0.9763, 0.6555], ["O", 0.0186, 0.875, 0.0811], ["Dy", 0.1676, 0.4288, 0.5899], ["O", 0.74, 0.0139, 0.963], ["Y", 0.1803, 0.5537, 0.1354], ["Dy", 0.2416, 0.3211, 0.345], ["O", 0.2337, 0.1253, 0.3158], ["Y", 0.4209, 0.8218, 0.4765], ["Dy", 0.1495, 0.9332, 0.2073], ["O", 0.2584, 0.0218, 0.8288], ["O", 0.0434, 0.1014, 0.9307], ["O", 0.6717, 0.255, 0.8665], ["O", 0.7752, 0.6899, 0.4857], ["Dy", 0.6675, 0.6991, 0.3338], ["O", 0.7282, 0.058, 0.1906], ["O", 0.4904, 0.5029, 0.7108], ["Dy", 0.6729, 0.8898, 0.1027], ["O", 0.6016, 0.3352, 0.5237], ["O", 0.5787, 0.5329, 0.3714], ["Dy", 0.6984, 0.396, 0.3381], ["O", 0.2277, 0.553, 0.7146], ["O", 0.2318, 0.732, 0.1793], ["O", 0.7297, 0.6383, 0.7291], ["O", 0.8844, 0.0074, 0.4565], ["O", 0.0279, 0.0931, 0.1914], ["O", 0.5659, 0.7232, 0.163], ["O", 0.9996, 0.8605, 0.8068], ["Dy", 0.9754, 0.1769, 0.3521], ["Y", 0.6479, 0.4582, 0.8053], ["Y", 0.8836, 0.414, 0.089], ["O", 0.379, 0.0058, 0.561], ["O", 0.0807, 0.3083, 0.4487], ["O", 0.5185, 0.5111, 0.9537], ["O", 0.2558, 0.3588, 0.1505], ["Y", 0.1983, 0.6968, 0.3841], ["O", 0.849, 0.2304, 0.033], ["Dy", 0.3799, 0.9043, 0.7435], ["Y", 0.8719, 0.5683, 0.6106], ["O", 0.3408, 0.8976, 0.3117], ["O", 0.494, 0.0532, 0.7909], ["O", 0.7606, 0.8923, 0.7377], ["Dy", 0.9019, 0.0428, 0.06], ["Dy", 0.8819, 0.2896, 0.8422], ["O", 0.7701, 0.737, 0.0178], ["Y", 0.4911, 0.1688, 0.5446], ["Dy", 0.681, 0.066, 0.7884], ["Dy", 0.1047, 0.5014, 0.8656], ["O", 0.0195, 0.5781, 0.0475], ["Dy", 0.2065, 0.0009, 0.4872], ["Y", 0.3812, 0.3734, 0.0071], ["O", 0.3666, 0.6389, 0.4506], ["Dy", 0.4673, 0.487, 0.5259], ["O", 0.608, 0.8565, 0.4326], ["O", 0.269, 0.5343, 0.9636], ["Dy", 0.4001, 0.8047, 0.1027], ["Y", 0.3921, 0.0824, 0.9505], ["O", 0.2683, 0.2454, 0.9252], ["O", 0.0619, 0.576, 0.5257], ["O", 0.072, 0.3475, 0.7365], ["O", 0.4621, 0.209, 0.0792], ["Dy", 0.9165, 0.7117, 0.1416], ["Dy", 0.6525, 0.5668, 0.0708], ["O", 0.7999, 0.8272, 0.2496], ["O", 0.4278, 0.7955, 0.918], ["Dy", 0.1208, 0.2346, 0.0745], ["O", 0.7965, 0.2227, 0.3808], ["Dy", 0.1463, 0.168, 0.784], ["Dy", 0.137, 0.8968, 0.9204], ["Y", 0.6617, 0.2026, 0.0627], ["Dy", 0.1122, 0.7268, 0.6761], ["Dy", 0.4108, 0.0716, 0.2386], ["Dy", 0.847, 0.7338, 0.8407], ["O", 0.977, 0.6057, 0.7739], ["O", 0.6594, 0.0969, 0.5804], ["O", 0.5018, 0.9721, 0.0992], ["O", 0.9466, 0.7897, 0.5958], ["Dy", 0.3836, 0.627, 0.8184], ["O", 0.0259, 0.3541, 0.9664], ["O", 0.2321, 0.7736, 0.8099], ["Dy", 0.9207, 0.8184, 0.411], ["O", 0.009, 0.3432, 0.223], ["O", 0.8554, 0.1495, 0.7194], ["O", 0.2351, 0.8132, 0.5482], ["O", 0.2715, 0.98, 0.0683], ["Dy", 0.7733, 0.2681, 0.5723], ["O", 0.8039, 0.5508, 0.2231], ["O", 0.4839, 0.7679, 0.6574], ["O", 0.6758, 0.3725, 0.1505], ["O", 0.8034, 0.4008, 0.7036], ["Y", 0.6688, 0.7869, 0.6184], ["O", 0.0105, 0.677, 0.3021], ["O", 0.1866, 0.5079, 0.326], ["Y", 0.9909, 0.4847, 0.3605], ["O", 0.3361, 0.3387, 0.5112], ["O", 0.5272, 0.1324, 0.3645], ["O", 0.0975, 0.8863, 0.3832], ["O", 0.8403, 0.4376, 0.4669], ["O", 0.7781, 0.493, 0.9454]]}, "run_times": ["r²SCAN and HSE06 on the channel's crystal in our DFT code (8 atoms): 9 s on 16 vCPUs (AMD EPYC).", "melt, quench and vibrations of the glass with PET-MAD, 6 runs (100 atoms): 1,499 to 1,558 s each on 4 vCPUs (AMD EPYC).", "r²SCAN relaxation of the glass in our DFT code, 6 runs (100 atoms): 156 to 472 s each on 16 vCPUs (Intel Xeon).", "levels of the glass in our DFT code, once with HSE06 and twice with dielectric-dependent PBE0, 6 runs (100 atoms): 427 to 939 s each on 16 vCPUs (Intel Xeon).", "melt and quench of the insulator on the channel with PET-MAD, 10 runs (225 atoms): 623 to 1,046 s each on 16 vCPUs (AMD EPYC, Intel Xeon).", "r²SCAN relaxation of the stack in our DFT code, 10 runs (225 atoms): 120 to 270 s each on 16 vCPUs (AMD EPYC, Intel Xeon)."]}